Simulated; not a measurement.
{"formula": "Co3Ni", "space_group": "Cmmm", "property": "optical response and colour of a metal", "method": {"name": "r²SCAN", "program": "dft", "known_error": "In our tests on 21 metals, its reflectance near 633 nm missed the measured one by 4 percentage points in the median, but by 19 to 28 in copper, TiN and AuAl₂, and in an earlier test by 38 in VN."}, "notes": ["The spectrum is that of independent particles, without local fields or spin–orbit coupling. The free electrons' damping isn't calculated, but taken as 0.1 eV. The transitions between bands are smeared by 0.1 eV, and their lifetimes, which would smooth peaks and dips, are left out.", "A reflectance is a flat surface's at normal incidence, and the colour is that of its mirror reflection in daylight. They and ε are means over polarisations. The film is free-standing and has that mean ε, and the sunlight is AM1.5G. The sphere is far smaller than the wavelength, and a value for a range is a mean over photon energy. The dip is the lowest clear local minimum from 390 to 750 nm, and its place is only rough.", "These are the figures of the magnetic order that is given, and can change much with that order. The plasma energy and colour can be far off if the moments are false.", "The lowest plasmon is taken as the first energy at which ε₁ rises through zero with an ε₂ under 2, or under 5 if that zero is sharp. The strongest peak of energy loss can lie far higher. Over 8 eV ε₁ often grazes zero, so the plasmon can be many eV wide, and another zero could have counted. Its energy hasn't been tested against measurement.", "The remaining notes are on the crystal's structure and ground state.", "r²SCAN puts the magnetic metals Cr, Fe and Co too low in energy beside many of their compounds, so one that has been made can seem unstable, most of all where that element is among its competing phases.", "r²SCAN can give a metal moments that are too large, or that the real one lacks, and can choose the wrong order."], "caution": "The crystal's structure or ground state is in some doubt; see the notes after the results.", "structure": {"cell": {"a": 4.973, "b": 6.959, "c": 2.474}, "sites": [["Co", "2a", 0, 0, 0], ["Co", "4f", 0.25, 0.25, 0.5], ["Ni", "2b", 0.5, 0, 0]], "relaxed_in": "r²SCAN", "starting_structure": "a calculated one from the Alexandria database"}, "values": {"unscreened_plasma_energy_of_free_electrons_eV": 7.17, "least_unscreened_plasma_energy_over_polarisations_eV": 6.93, "polarisation_of_plasmon_and_onset": "none, as they are those of the mean ε", "lowest_plasmon_eV": 11.94, "interband_onset_eV": null, "reflectance_percent": {"450 nm": 60, "550 nm": 60, "633 nm": 65, "650 nm": 66}, "permittivity_at_633_nm": {"ε1": -10, "ε2": 19}, "dip_in_reflectance": {"wavelength_nm": 510, "reflectance_percent": 58}, "interband_ε2": {"0.5 eV": 71, "0.75 eV": 46, "1 eV": 33, "1.25 eV": 27, "1.5 eV": 21, "2 eV": 18, "3 eV": 18, "5 eV": 4.0}, "plasmonic_quality_−ε1/ε2_at_633_nm": 0.52, "colour_CIELAB": {"L*": 82, "a*": 4, "b*": 1, "C*": 4}, "sunlight_absorbed_by_an_opaque_piece_percent": 28, "daylight_through_a_10_nm_film_percent": 22, "width_of_hyperbolic_range_eV": 0.0, "absorption_of_a_small_sphere_in_water_um2_per_um3": {"400 to 700 nm": 13, "700 to 1350 nm": 3.6}, "mean_interband_ε2_from_800_to_2500_nm": 37}, "ground_state": {"method": "r²SCAN", "program": "dft", "energy_above_hull_meV_per_atom": 32, "magnetic_order": "ferromagnetic"}, "notes_on_the_results": {"notes": ["The free electrons' plasma energy is 7.17 eV (6.9 along a, 7.1 along b and 7.5 along c). The mean ε₁ first rises through zero at 6.50 eV, but with an ε₂ of 4.0 that is too damped to count as a plasmon. With such a loss a zero counts only if its width is under a fifth of its energy, and this one's width is 2.65 eV. The lowest zero that is sharp, or has little loss, is the plasmon at 11.94 eV.", "Up to 8 eV, the mean ε₂ of the transitions between bands has a local peak of 6.2 at 7.0 eV. It is already over 1 at 0.3 eV, the lowest energy that is looked at, so no onset is given. A clear window, in which it stays under 1 just above the plasmon, is looked for only where the plasmon lies under 5 eV.", "The absorption of a small sphere of it in water has no strong, clear peak between 0.5 and 5 eV, but rises to 133 μm² per μm³ by 5 eV. The sphere's plasmon needs ε₁ near −3.5 and a small ε₂.", "From 6.70 eV to 6.81 eV, ε₁ is negative for one polarisation and positive for another. But to count as hyperbolic it has to be larger in size than ε₂ in both, and no such range is 0.05 eV wide. Within that stretch it comes nearest at 6.76 eV, where ε is 0.11 + 5.2i along a, −0.08 + 5.1i along b and −0.04 + 5.0i along c.", "The remaining notes are on the crystal's structure and ground state.", "The crystal lies 32 meV per atom above another structure of this formula, one from the Materials Project in space group P6_3/mmc."]}, "run_times": {"this_property": ["r²SCAN single point with independent-particle optics (4 atoms, 5,040 k-points, 2,520-point k-mesh for the optics, 74 bands, k·p interpolation between the k-points, spin-polarised): 79 s on 16 vCPUs (Intel Xeon)."]}}